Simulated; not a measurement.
{"formula": "Sc6RhAg5", "space_group": "Cmmm", "property": "orbital make-up of the electronic states", "method": {"name": "r²SCAN, with Löwdin's projections of the states", "program": "our DFT code", "known_error": "In our tests on 61 crystals, our DFT code and VASP agreed within 0.05 eV on a centre and 1 point on a share nine times in ten, but another choice of orbitals often changes a share by 10 to 60% of itself, and typically moves a centre by 0.1 eV, or by 0.3 for an early metal's d and 0.7 for a metal's p."}, "notes": ["Our DFT code projects the states on free atoms' orbitals, made orthogonal by Löwdin's method, and our own script averages over energy, so counts and shares are approximate.", "A shell's centre is the mean energy of the middle 80% of its filled states, over all its element's atoms, and its marks are the means around their 10% and 90% points. Its count includes its share of the bonds, so a formally empty shell has one too.", "Energies are from the Fermi level, and states are counted down to −12 eV, or −17 for Sc 3d. A shell may have gaps between its marks, so its centre is a mean and needn't be a level. Weight in a distant band can pull a mark far out, and the centre too.", "Densities of states are of both spins, and are converged to about 5%, except beside narrow peaks and in dips. Those at the Fermi level are averaged over about 0.1 eV, so beside a steep edge they take in its tail.", "The rest of the states lies in shells that aren't named, such as most elements' outer s, or in no orbital, as between the atoms. Most metals' empty p shells aren't projected on, so their neighbours' counts and shares take in part of that weight.", "The d shell of Sc is wide enough to take in part of the neighbours' states, so its weight in the filled states and at the Fermi level can be too high."], "structure": {"cell": {"a": 4.784, "b": 14.335, "c": 6.765}, "sites": [["Sc", "4k", 0, 0, 0.2373], ["Sc", "8n", 0, 0.3402, 0.2438], ["Rh", "2b", 0.5, 0, 0], ["Ag", "2c", 0.5, 0, 0.5], ["Ag", "4i", 0, 0.1718, 0], ["Ag", "4j", 0, 0.1688, 0.5]], "relaxed_in": "r²SCAN", "starting_structure": "a calculated one from the Alexandria database"}, "values": {"filled_shells": {"Sc 3d": {"electrons_per_atom": 1.8, "centre_eV": -1.87, "lower_mark_eV": -5.3, "upper_mark_eV": -0.2}, "Rh 4d": {"electrons_per_atom": 8.4, "centre_eV": -2.67, "lower_mark_eV": -3.4, "upper_mark_eV": -1.8}, "Ag 4d": {"electrons_per_atom": 9.7, "centre_eV": -5.39, "lower_mark_eV": -5.8, "upper_mark_eV": -4.7}}, "states_at_the_fermi_level_per_eV_per_atom": 0.68, "mean_states_per_eV_per_atom_in_ranges_from_the_fermi_level": {"−1.5 to 0 eV": 0.55, "−0.3 to 0 eV": 0.7, "0 to 0.3 eV": 0.69, "0 to 1.5 eV": 1.1}, "shares_at_the_fermi_level_percent": {"Sc 3d": 63, "Ag 4d": 4, "Rh 4d": 3, "the rest": 30}, "states_at_the_fermi_level_per_eV_per_atom_of_its_element": {"Sc 3d": 0.85, "Rh 4d": 0.25, "Ag 4d": 0.072}}, "ground_state": {"method": "r²SCAN", "program": "our DFT code", "energy_above_hull_meV_per_atom": 12, "magnetic_order": "none"}, "notes_on_the_results": {"notes": ["Within 1.5 eV of the Fermi level the density of states, per eV and atom and averaged over about 0.1 eV, is highest (1.56) at +1.35 eV. Within 1.5 eV of the Fermi level it is lowest (0.32) at −1.30 eV."]}, "run_times": {"this_property": ["Our DFT code, r²SCAN single point with density of states (12 atoms, 384 k-points, 2,250-point k-mesh for the density of states): 97 s on 16 vCPUs (Intel Xeon)."]}}